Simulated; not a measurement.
{"formula": "V5Cr", "space_group": "Cmmm", "property": "magnetic moments under pressure", "method": {"name": "r²SCAN, from cells of slightly less and more volume with the shape and atoms relaxed, at 0 K", "program": "dft", "known_error": "In our tests of r²SCAN on three strongly magnetic metals, the net moment's fall with pressure was within 12% of the measured one in two of them, but three times too small in YFe₂, and in 29 crystals whose d ln m/d ln V was 1 or more, another meta-GGA found no magnetic order in half, and typically differed by a factor of two in the rest."}, "notes": ["The remaining notes are on the crystal's structure and ground state.", "r²SCAN puts the magnetic metals Cr, Fe and Co too low in energy beside many of their compounds, so one that has been made can seem unstable, most of all where that element is among its competing phases.", "r²SCAN can give a metal moments that are too large, or that the real one lacks, and can choose the wrong order."], "values": {"log_moment_slope_with_log_volume": 9.92, "hydrostatic_bulk_modulus_GPa": 157}, "structure": {"cell": {"a": 4.146, "b": 12.751, "c": 2.958}, "sites": [["V", "2a", 0, 0, 0], ["V", "4i", 0, 0.3379, 0], ["V", "4j", 0, 0.1696, 0.5], ["Cr", "2c", 0.5, 0, 0.5]], "relaxed_in": "r²SCAN", "starting_structure": "a calculated one from the Alexandria database"}, "ground_state": {"method": "r²SCAN", "program": "dft", "energy_above_hull_meV_per_atom": 16, "magnetic_order": "ferrimagnetic"}, "notes_on_the_results": {"notes": ["With 2% less and more volume (steps of 0.02 in ln V), and the shape and atoms relaxed, in the same magnetic order, the pressure changes by +3.31 and −2.95 GPa, which is a bulk modulus of 157 GPa. Each 1% of volume changes a by 0.28%, b by 0.38% and c by 0.34%.", "The integral of the spin density's size, which is 0.61 μB per atom, changes by −20.69% when squeezed and by +18.98% when stretched, so d ln m/d ln V is 9.92. The net moment changes by −0.178 and +0.174 μB per formula unit."]}, "run_times": {"this_property": ["r²SCAN relaxation in a fixed cell, 10 runs (6 atoms, 1,056 k-points, spin-polarised): from 12 s (1 step) to 38 s (4 steps) on 16 vCPUs (AMD EPYC), summing to 3.7 min."]}}